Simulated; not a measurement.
{"formula": "C9H10N4S2", "space_group": "P-1", "property": "point defect", "of": {"defect": "N vacancy", "site": ["N", "2i", 0.3879, 0.2851, 0.8668]}, "method": {"name": "HSE06 supercell at one k-point, with the atoms held where r²SCAN+rVV10 left them after a search in PBEsol, and corrected for its size", "program": "VASP 6.6.1, with our DFT code for the band gap and the permittivities, and pydefect 0.10.1 for the correction", "known_error": "Seven anion vacancies' levels were 0.5 eV from measured ones on average."}, "notes": ["Only the nearest neighbours are listed, so longer bonds may be left out.", "The remaining notes are on the crystal's structure and ground state.", "In a crystal of molecules, the gap in r²SCAN+rVV10 was typically 35 to 45% narrower than by G₀W₀ in our tests."], "caution": "Some of these results are doubtful; see the notes after them.", "values": {"host_band_gap_eV": 4.21, "stable_charges": [1, 0, -1], "transition_levels": [{"charges": "+1/0", "above_valence_band_eV": 0.94, "below_conduction_band_eV": 3.27}, {"charges": "0/-1", "above_valence_band_eV": 1.51, "below_conduction_band_eV": 2.7}]}, "structure": {"cell": {"a": 6.81, "b": 9.19, "c": 9.471, "alpha": 68.49, "beta": 72.32, "gamma": 73.67}, "sites": [["C", "2i", 0.0264, 0.176, 0.4811], ["C", "2i", 0.0875, 0.7186, 0.4414], ["C", "2i", 0.1881, 0.3624, 0.0768], ["C", "2i", 0.205, 0.0777, 0.0789], ["C", "2i", 0.2578, 0.2393, 0.0133], ["C", "2i", 0.2644, 0.1551, 0.607], ["C", "2i", 0.2729, 0.6456, 0.9447], ["C", "2i", 0.3871, 0.7151, 0.8038], ["C", "2i", 0.3945, 0.4344, 0.8433], ["H", "2i", 0.0308, 0.856, 0.5962], ["H", "2i", 0.0883, 0.3717, 0.1871], ["H", "2i", 0.0948, 0.063, 0.1918], ["H", "2i", 0.1328, 0.0578, 0.0004], ["H", "2i", 0.1859, 0.6993, 0.035], ["H", "2i", 0.2437, 0.6504, 0.4458], ["H", "2i", 0.3441, -0.0162, 0.0932], ["H", "2i", 0.4147, 0.8356, 0.7585], ["H", "2i", 0.4626, 0.1632, 0.7251], ["H", "2i", 0.4306, 0.958, 0.4016], ["N", "2i", 0.2241, 0.1044, 0.5072], ["N", "2i", 0.2768, 0.4875, 0.9667], ["N", "2i", 0.3879, 0.2851, 0.8668], ["N", "2i", 0.4437, 0.1064, 0.6566], ["S", "2i", 0.0573, 0.2968, 0.6726], ["S", "2i", 0.5057, 0.5845, 0.6939]], "relaxed_in": "r²SCAN+rVV10", "starting_structure": "a measured one from the Crystallography Open Database"}, "ground_state": {"method": "r²SCAN+rVV10", "program": "our DFT code", "energy_above_hull_meV_per_atom": 216, "magnetic_order": "none"}, "notes_on_the_results": {"notes": ["Charges from +3 to −3 were calculated, in a supercell of 100 atoms whose images lie 9.8 Å apart. There, at one mean-value k-point, away from Γ, VASP relaxed 22 defect structures with PBEsol, and then, with r²SCAN+rVV10, the best at each charge that the defect held. A relaxation stops, often at its first step in the second functional, once it is predicted to gain under 4 meV more in the first or 8 meV in the second, and that gain is counted. One that runs out of steps may have up to 50 meV left. The size correction (after Kumagai and Oba) uses a static permittivity of 3.4 to 3.9 by axis. Of two sites it is on the one that is lowest at a charge of +1, by 0.16 eV in PBEsol. Its other charges were started only there, and on another site its levels may differ. Of the four sites that N has, only three were calculated.", "VASP then ran HSE06 on four of the defect's structures and on the perfect cell, with the atoms held. Those are the states that were stable in r²SCAN or might become so, and the hybrid hasn't tested any other charge. The valence-band top is the perfect cell's highest level, moved by r²SCAN's step from its k-point to the true top, and the gap of 4.2 eV is HSE06's by our DFT code.", "As the Fermi level rises through the gap, the defect's charge goes from +1 to 0, then −1. (+1/0) lies 0.94 eV above the valence-band top and 3.27 eV below the conduction-band bottom. (0/−1) lies 1.51 eV above the valence-band top and 2.70 eV below the conduction-band bottom.", "Counting from the valence-band top, the study from r²SCAN+rVV10's energies, in the same gap, has (+1/0) at 0.84 eV; (0/−1) at 1.32 eV.", "At a charge of +1, its 2 nearest C (at first 1.32 to 1.39 Å away) move about 0.45 Å outwards. At a charge of 0, with one unpaired electron and 73% of the atoms' spin on two C, its 2 nearest C (at first 1.32 to 1.39 Å away) move about 0.2 Å outwards. At a charge of −1, one H atom nearby moves 1.4 Å towards the site, and then has 1 C at 1.09 Å, while 2 other H atoms move 0.9 to 1.0 Å.", "It didn't settle on every site, so a lower one may have been missed.", "HSE06 often makes so wide a gap too narrow, by a few tenths of an eV or, in the widest, by over 2 eV, so levels may lie further from one edge or both than is given, and one just inside the true gap may be missed."]}, "run_times": {"this_property": ["Our DFT code, r²SCAN single point, 2 runs (50 atoms): 9 s (24 k-points) and 13 s (80 k-points) on 16 vCPUs (AMD EPYC).", "Our DFT code, r²SCAN single point with band energies, 4 runs (50 atoms): from 9 s (45 k-points, bands at 4 k-points) to 25 s (24 k-points, bands at 93 k-points) on 16 vCPUs (AMD EPYC), summing to 61 s.", "Our DFT code, HSE06 single point with band energies (50 atoms, 12 k-points, bands at 3 k-points): 2.4 min on 16 vCPUs (AMD EPYC).", "Our DFT code, r²SCAN DFPT Γ-point phonons, permittivity and Born charges with their ground state (50 atoms, 24 k-points, further k-points of its own for the field's response): 99 s on 16 vCPUs (AMD EPYC).", "pydefect, finite-size charge corrections, 29 runs: 2 to 3 s each on 4 vCPUs, summing to 63 s.", "Its runs, timed or not, include those on the perfect crystal, and the semilocal search for the defect's structures."]}}